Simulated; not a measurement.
{"formula": "CoAs3", "space_group": "Im-3", "property": "the electronic and static permittivities, Born charges and optical vibrations at Γ", "method": {"name": "the dielectric response, starting from the crystal as relaxed in r²SCAN+rVV10", "program": "our DFT code", "as_run": ["Our DFT code calculated the response to a field by perturbation theory in r²SCAN, and the vibrations at Γ from displacements in r²SCAN+rVV10, for the relaxed crystal."], "in_general": "Perturbation theory gives the electronic permittivity and, except in most magnets, the Born charges. Where it can't take the ground state's functional, another stands in. Harmonic vibrations give the ions' part. Against measurements, r²SCAN's electronic permittivity was typically 5% off (HSE06's 2%), at worst 31% high or 66% low, and the top frequency 3%. Across 120 crystals, r²SCAN's static permittivity was typically 4% off below 20, and 21% above. Our DFT code gives the electrons' response and force constants. A repeat uses VASP. Our own scripts take slopes where runs give only forces or Berry phases, impose symmetry and sum rules, find the modes, and apply Gonze and Lee's formulas.", "caveats": ["In our tests r²SCAN's ε∞ was 7% above measurement in GaAs, but 29% in Cu₂O, whose band edge has d states."]}, "notes": ["Our DFT code calculated the response to a field by perturbation theory in r²SCAN, and the vibrations at Γ from displacements in r²SCAN+rVV10, for the relaxed crystal."], "caution": "Some of these results are doubtful; see the notes after them.", "values": {"electronic_permittivity": null, "static_permittivity": null, "refractive_index": null, "birefringence": null, "lowest_optical_vibration_at_Γ_in_cm⁻¹": null, "highest_vibration_at_Γ_without_the_longitudinal_shift_in_cm⁻¹": null, "highest_vibration_at_Γ_with_the_longitudinal_shift_in_cm⁻¹": null}, "structure": {"cell": {"a": 8.175}, "sites": [["Co", "8c", 0.25, 0.25, 0.25], ["As", "24g", 0, 0.1508, 0.3416]], "relaxed_in": "r²SCAN+rVV10", "starting_structure": "a measured one from the Crystallography Open Database"}, "notes_on_the_results": {"notes": ["This tool's values are printed only as calculated, and are too unsure to count as results. In r²SCAN+rVV10 the least direct gap is only 0.22 eV, which is under the limit that we set for relying on the response to a field. The response to a field didn't converge with the k-points. Our DFT code puts the error of ε∞ at 28.", "Electronic permittivity ε∞, with the ions held: 21.89. Well below the gap and above the vibrations, the mean gives a refractive index of 4.678. In r²SCAN, whose gaps are usually too narrow, the least direct gap is only 0.22 eV, so the index and the figures that follow from it may be too large. In our tests r²SCAN's ε∞ was 7% above measurement in GaAs, but 29% in Cu₂O, whose band edge has d states.", "Born charges in e, as means over directions: Co −5.08, As +1.69 (principal values +1.15, +1.57 and +2.36).", "Static permittivity, with the ions free and the cell held: 27.3. Of the 5.42 that the ions add to the mean, 2.37 comes from the vibration at 295 cm⁻¹ (kinetic energy 79% Co and 21% As), 1.40 from that at 325 cm⁻¹ (75% Co and 25% As) and 1.24 from that at 170 cm⁻¹ (86% As and 14% Co). The lowest vibration that adds 0.1 or more is at 125 cm⁻¹ (98% As), and adds 0.10. The polar vibrations' mean frequency, weighted by what each adds and taken over inverse squares, is 237 cm⁻¹.", "Optical vibrations at Γ, without the longitudinal shift, run from 125 to 325 cm⁻¹, and number 45. The lowest one's kinetic energy is 98% As, and the highest one's 75% Co and 25% As. With the field that a long polar wave brings, the highest frequency in any direction is 341 cm⁻¹."], "on_the_method": {"caveats": ["This tool's values are printed only as calculated, and are too unsure to count as results.", "In r²SCAN, whose gaps are usually too narrow, the least direct gap is only 0.22 eV, so the index and the figures that follow from it may be too large."]}}, "run_times": {"this_calculation": ["Our DFT code, r²SCAN+rVV10 finite-difference Γ-point phonons with their ground state (16 atoms, 6×6×6 k-mesh): 3.3 min on 16 vCPUs (AMD EPYC).", "Our DFT code, r²SCAN DFPT permittivity and Born charges with their ground state (16 atoms, 6×6×6 k-mesh, 10×10×10 k-mesh for the field's response in a reduced basis): 3.8 min on 16 vCPUs (AMD EPYC).", "Our DFT code, r²SCAN DFPT permittivity and Born charges with their ground state (16 atoms, 500 k-points, 720-point k-mesh for the field's response in a reduced basis): 7.8 min on 32 vCPUs (AMD EPYC).", "Together these used 6.0 vCPU-hours."]}}